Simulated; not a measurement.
{"formula": "Ni2Cu", "space_group": "P-3m1", "property": "relaxed structure and formation energy", "method": {"name": "r²SCAN", "program": "dft", "known_error": "On magnetic metals in our tests, it missed measured formation enthalpies by 0.08 eV per atom and volumes by 2% on average. Its competing phases and elements may have used any of our builds. Put on one zero, their energies agreed within 0.13 meV per atom in nine of ten, but about one magnetic run in fifty ended in another state."}, "notes": ["A learned potential took the relaxation's first steps, and DFT finished it. No distortion of lower symmetry was looked for, except any that an order of spins or orbitals brings, so the crystal may be unstable against one.", "The hull is built from a list of measured and predicted phases of these elements, in the same method. Most of those were relaxed by a learned potential and then loosely by DFT, which in a few left the potential's cell as it was.", "In our tests the cohesive energies of 22 transition metals missed by 0.4 eV per atom on average, and a compound carries its elements' errors in proportion.", "The states at the Fermi level are averaged over about 0.1 eV.", "The formation energy is relative to ferromagnetic fcc Ni and fcc Cu.", "Our list of phases has no other structure of this formula, so none was compared.", "r²SCAN can give a metal moments that are too large, or that the real one lacks, and can choose the wrong order."], "values": {"formation_energy_eV_per_atom": 0.037, "energy_above_hull_meV_per_atom": 37, "cohesive_energy_eV_per_atom": 4.36, "band_gap_eV": 0.0, "states_at_fermi_level_per_eV_per_atom": 1.13, "unenhanced_sommerfeld_coefficient_mJ_per_K2_per_mol_of_atoms": 2.67, "density_g_per_cm3": 9.29, "volume_Å3_per_atom": 10.79, "magnetic_order": "ferromagnetic", "kind_of_order_is_decided_in_this_method": true, "net_moment_μB_per_formula_unit": 1.27, "dimensions_of_bonding": 3, "is_polar": false, "nearest_neighbours_Å": {"Ni–Ni": 2.44, "Cu–Cu": 2.47}, "neighbours": {"Ni": "9 Ni (3 at 2.44 and 6 at 2.47 Å) and 3 Cu at 2.51 Å [cuboctahedron]", "Cu": "6 Cu at 2.47 Å and 6 Ni at 2.51 Å [cuboctahedron]"}, "lowest_mixture_of_other_formulas": [{"formula": "Ni", "share_of_atoms": 0.667}, {"formula": "Cu", "share_of_atoms": 0.333}], "energy_above_that_mixture_meV_per_atom": 37}, "structure": {"cell": {"a": 2.474, "c": 6.104}, "sites": [["Ni", "2d", "1/3", "2/3", 0.3376], ["Cu", "1a", 0, 0, 0]], "relaxed_in": "r²SCAN", "before_relaxation": {"source": "a calculated one from the Alexandria database", "space_group": "P-3m1", "cell": {"a": 2.506, "c": 6.167}, "sites": [["Ni", "2d", "1/3", "2/3", 0.3373], ["Cu", "1a", 0, 0, 0]]}}, "notes_on_the_results": {"notes": ["The relaxed crystal is itself among the listed phases, one from Alexandria."]}, "run_times": {"relaxation_and_ground_state": ["The learned potential PET-OMat, first guess at the structure, which DFT may not use (3 atoms): 8 s on 4 vCPUs (AMD EPYC).", "r²SCAN single point, 10 runs: from 3 s (3 atoms, 243 k-points, spin-polarised) to 16 s (6 atoms, 882 k-points, spin-polarised, light settings) on 4 vCPUs, summing to 92 s.", "r²SCAN single point, 6 runs (spin-polarised): from 8 s (6 atoms, 896 k-points, light settings) to 26 s (6 atoms, 3,600 k-points) on 16 vCPUs (AMD EPYC), summing to 2.0 min.", "r²SCAN relaxation, 2 runs (3 atoms, spin-polarised): 8 s (1,125 k-points, 6 steps) and 52 s (7,200 k-points, 5 steps) on 4 vCPUs.", "r²SCAN relaxation, 4 runs (spin-polarised): from 20 s (3 atoms, 6,561 k-points, 6 steps) to 57 s (6 atoms, 3,600 k-points, 8 steps) on 16 vCPUs, summing to 2.1 min.", "r²SCAN single point, 2 runs (6 atoms, spin-polarised, light settings): 22 s (896 k-points) and 23 s (972 k-points) on 16 vCPUs (AMD EPYC).", "r²SCAN single point with band energies (3 atoms, 7,200 k-points, bands at 639 k-points, spin-polarised): 48 s on 4 vCPUs (Intel Xeon 6975P-C).", "Together these used 92 vCPU-minutes."]}}